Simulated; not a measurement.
{"property": "hyperfine couplings of a paramagnetic defect, as ESR and ENDOR would see them", "host": "silicon", "formula": "Si", "defect": "an interstitial C next to an interstitial H", "symbol": "C_i–H_i", "charge": 0, "spin_S": "1/2", "method": "Every coupling is calculated by DFT, and not measured, in the plane-wave PAW program VASP 6.6.1 (a patched build), with the tensors as in Szász, Hornos, Marsman and Gali (Phys. Rev. B 88, 075202). Each is under its method's name: the screened hybrid HSE06; DD-PBE0, an unscreened hybrid with a share of 1/ε∞ = 0.089 of exact exchange (with ε∞ from HSE06 in our DFT code); the meta-GGA r²SCAN; or the GGA PBEsol. With less exact exchange a trapped carrier tends to spread further. The cell has 216 sites, on r²SCAN's lattice from our DFT code, with the Γ point alone, a cutoff of 400 eV and the PAW files C, H and Si_GW. The starting structure and the spin came from an earlier search over sites, shapes and spins, in r²SCAN and HSE06 in our DFT code. HSE06 relaxed it at that spin, aiming at forces under 0.05 eV/Å. Each method was then made self-consistent at that one structure and spin, from HSE06's orbitals. To show the one k-point's error, which is probably smaller in the hybrids, PBEsol was also run on a 2×2×2 Monkhorst–Pack mesh. The contact term includes VASP's perturbative term for the core's polarisation at C, which VASP finds with a GGA's potential in every method. It leaves out the frozen core's polarisation at Si. The calculation is scalar-relativistic, with no spin–orbit coupling, and so has no g shift and no orbital term. It has no vibrations either. Nuclear spins, moments and abundances are from EasySpin's table, after Stone (IAEA INDC(NDS)-0658 and 0650).", "lab_check": "For nuclei other than transition-metal guests' own, the method passed its check against 73 measured couplings of 45 centres: HSE06's median error in a coupling's size was 7%, with 65 within 30%. DD-PBE0's was 7%, r²SCAN's 10% and PBEsol's 19%. HSE06's median error in 16 measured quadrupole couplings' sizes was 8%, and 58 of 71 centres had the point group of their source's model. Signs weren't checked, and many of the measured values were read from abstracts or from others' tables. Another 8 measured centres have no finished calculation.", "known_error": "In tests in HSE06 on a few centres, the largest coupling of the atom with the most spin changed by up to 7% in a cell twice as large (5 centres, in SiC, AlN, Si₃N₄ and HfO₂), by up to 3% with a higher cutoff and finer grids (9 centres), and by under 1% when relaxed further (10). In the first two of those tests, weaker couplings changed by up to 11% and 6%. All of those were at the Γ point. For five more centres in smaller cells of InGaZnO₄, In₂O₃ and ZnO, three of them at a mean-value point, the higher cutoff and finer grids changed none by over 4%. In narrower gaps the spin reaches further, and the errors are larger: for Se⁺ in Si, in PBEsol, 512 sites on a mesh changed the nearest Si's coupling by about 20%, and a weaker one by over a factor of two. Each PAW file was tested on a few small radicals or free ions, against all-electron X2C in PySCF in the same functional, with the coupling's operator by our own code. Each isotope below has VASP's error in a for the worst test with s-like spin, and for the worst with pure p or d spin, whose a comes from polarisation alone, where there was such a test. Those errors are percentages of the all-electron HSE06 value, and a positive one lies on the side away from zero. With p or d spin, much of r²SCAN's and PBEsol's difference from HSE06 in a is this error in the core's treatment, so b and the atoms' spins compare the functionals more fairly. The field gradients weren't tested in that way. Quadrupole couplings of B, Zn, Ga, Ge and In may be somewhat off. Searching 61 defects again, with three times the random moves, found a lower state at 7 of their 183 stable charges (4%).", "definitions": "Couplings are for H = S·A·I, with the state's whole spin S, and include the sign of the isotope's magnetic moment. The isotropic part a is the contact term. The axial part b is half of the dipolar principal value of largest size, so an axial tensor has a + 2b along its axis and a − b across it. At g = 2, 28.0 MHz splits a line by 1 mT. Vzz is the electric field gradient's principal value of largest size, and η is |Vxx − Vyy|/|Vzz|. In the methods other than HSE06, b and Vzz are from the principal values whose axes lie nearest to HSE06's. An atom's spin is the net spin, in electrons, of all the space that is nearer to it than to any other atom, so a vacancy's is shared among its neighbours. The parts by angular momentum are those within its PAW sphere, which misses much of a diffuse orbital and can take in some of a neighbour's. Places are in Å from the defect's middle. They and the axes are in the Cartesian frame of the primitive cell below. A small v is a vacancy.", "structure_in_HSE06": {"in_words": "One C lies between the sites, with 1 H at 1.10 Å and 3 Si at 1.84 to 1.91 Å. One H lies between the sites, with 1 C at 1.10 Å and 6 Si at 2.33 to 2.69 Å. Those two atoms are 1.10 Å apart. Of the host's other atoms, these have drawn apart: Si–Si from 2.36 to 3.15 Å.", "atoms_as_element_x_y_z_spin": ["C -0.39 -0.39 0.03 0.02", "H 0.39 0.39 -0.03 0.00", "Si -0.85 -0.35 1.80 0.43", "Si 0.62 -1.90 -0.51 0.02", "Si -1.89 0.63 -0.57 0.02", "Si 2.07 2.08 1.10 0.00", "Si 2.15 -0.64 -1.76 0.01", "Si -0.62 2.16 -1.78 0.02", "Si 0.85 0.87 2.73 0.03", "Si 3.43 0.71 -0.29 0.00", "Si 0.71 3.44 -0.29 0.00", "Si 0.76 0.75 -3.07 0.00"]}, "spin_on_all_atoms_by_element": {"HSE06": {"C": 0.02, "H": 0.0, "Si": 0.98}, "DD-PBE0": {"C": 0.02, "H": 0.0, "Si": 0.98}, "r²SCAN": {"C": 0.02, "H": 0.0, "Si": 0.98}, "PBEsol": {"C": 0.01, "H": 0.0, "Si": 0.99}, "PBEsol on the mesh": {"C": 0.02, "H": 0.0, "Si": 0.98}}, "isotopes": {"¹³C": {"I": "1/2", "γ/2π_MHz/T": 10.708, "natural_abundance_percent": 1.07, "tests_on_radicals": {"with s-like spin": {"all_electron_a_in_HSE06_MHz": 288, "VASP's_error_percent": {"HSE06": 1, "r²SCAN": 9, "PBEsol": 5}}, "with pure p spin": {"all_electron_a_in_HSE06_MHz": 83.2, "VASP's_error_percent": {"HSE06": 5, "r²SCAN": 40, "PBEsol": 19}}, "VASP's_error_in_b_in_HSE06_percent": 3}}, "¹H": {"I": "1/2", "γ/2π_MHz/T": 42.577, "natural_abundance_percent": 99.9885, "tests_on_radicals": {"with s-like spin": {"all_electron_a_in_HSE06_MHz": 1440, "VASP's_error_percent": {"HSE06": 0, "r²SCAN": 1, "PBEsol": 0}}}}, "²⁹Si": {"I": "1/2", "γ/2π_MHz/T": -8.465, "natural_abundance_percent": 4.6832, "tests_on_radicals": {"with s-like spin": {"all_electron_a_in_HSE06_MHz": -416, "VASP's_error_percent": {"HSE06": 1, "r²SCAN": -5, "PBEsol": 2}}, "with pure p spin": {"all_electron_a_in_HSE06_MHz": -145, "VASP's_error_percent": {"HSE06": 3, "r²SCAN": -15, "PBEsol": 8}}, "VASP's_error_in_b_in_HSE06_percent": -1}}}, "about_the_shells": "No symmetry was imposed on the runs. The approximate point group has those of the crystal's operations that keep the nearby atoms within 0.07 Å (0.2 Å in a flexible network, if its bonds match), and the main spins and their couplings within 15%, in HSE06 or on a mesh if one was run. Spins and tensors are averaged over it, since the supercell and its k-point often have less symmetry than the defect. Where they split like nuclei by more than that, the group found is too low. A shell is the nuclei of one element that lie about as far from the defect's middle and whose principal values match within about 5% of the largest, by symmetry or by chance. Its values are their mean, and its place, neighbours and axis are those of one of them. Only the defect's own atoms, those with the most spin and the most strongly coupled are given, and none that lies nearly as close to the defect's image in the next cell. The values are for one frozen structure, whose spin can be gathered on fewer atoms than ESR finds. A real centre that hops or tunnels between like distortions shows their average, and one on another of the host's sites may differ.", "approximate_point_group": "C1", "shells": [{"nucleus": "¹³C", "count": 1, "role": "the defect's own", "caution": "Some of these results are doubtful; see the notes after them.", "place_Å": "-0.39 -0.39 0.03", "from_the_nearest_atom_with_the_most_spin_Å": 1.84, "neighbours": "1 H at 1.10 Å and 3 Si at 1.84 to 1.91 Å", "spin_on_each_atom": {"HSE06": 0.018, "DD-PBE0": 0.016, "r²SCAN": 0.018, "PBEsol": 0.012, "PBEsol on the mesh": 0.018}, "spin_in_its_sphere_in_HSE06": {"s": 0.001, "p": 0.007}, "isotropic_a_MHz": {"HSE06": 6.02, "DD-PBE0": 5.31, "r²SCAN": 11.3, "PBEsol": 3.38, "PBEsol on the mesh": 5.54}, "core's_part_of_a_in_HSE06_MHz": -1.43, "axial_b_MHz": {"HSE06": 2.24, "DD-PBE0": 1.89, "r²SCAN": 2.1, "PBEsol": 1.3, "PBEsol on the mesh": 2.06}, "principal_values_in_HSE06_MHz": [10.5, 3.97, 3.59], "axis_of_b_in_HSE06": "0.87 -0.50 -0.02", "notes_on_the_results": {"caution": ["Between the one k-point and the mesh, PBEsol differs by over a third in this shell's largest hyperfine coupling, so every method is rough there."]}}, {"nucleus": "¹H", "count": 1, "role": "the defect's own", "place_Å": "0.39 0.39 -0.03", "from_the_nearest_atom_with_the_most_spin_Å": 2.33, "neighbours": "1 C at 1.10 Å", "spin_on_each_atom": {"HSE06": 0.003, "DD-PBE0": 0.003, "r²SCAN": 0.002, "PBEsol": 0.003, "PBEsol on the mesh": 0.003}, "isotropic_a_MHz": {"HSE06": -1.24, "DD-PBE0": -0.93, "r²SCAN": -0.91, "PBEsol": -0.72, "PBEsol on the mesh": -1.02}, "axial_b_MHz": {"HSE06": 1.34, "DD-PBE0": 1.19, "r²SCAN": 1.34, "PBEsol": 0.96, "PBEsol on the mesh": 1.07}, "principal_values_in_HSE06_MHz": [-2.88, -2.29, 1.45], "axis_of_b_in_HSE06": "0.71 0.19 -0.68"}, {"nucleus": "²⁹Si", "count": 1, "role": "the one with the most spin in HSE06", "place_Å": "-0.85 -0.35 1.80", "neighbours": "1 C at 1.84 Å and 2 Si at 2.28 Å", "spin_on_each_atom": {"HSE06": 0.429, "DD-PBE0": 0.381, "r²SCAN": 0.416, "PBEsol": 0.303, "PBEsol on the mesh": 0.341}, "spin_in_its_sphere_in_HSE06": {"s": 0.021, "p": 0.146, "d": 0.001}, "isotropic_a_MHz": {"HSE06": -166, "DD-PBE0": -137, "r²SCAN": -194, "PBEsol": -111, "PBEsol on the mesh": -132}, "axial_b_MHz": {"HSE06": -48.1, "DD-PBE0": -43.3, "r²SCAN": -47.1, "PBEsol": -34.5, "PBEsol on the mesh": -38.6}, "principal_values_in_HSE06_MHz": [-262, -118, -118], "axis_of_b_in_HSE06": "0.72 -0.70 0.04"}, {"nucleus": "²⁹Si", "count": 1, "place_Å": "-4.63 3.37 -0.26", "from_the_nearest_atom_with_the_most_spin_Å": 5.69, "neighbours": "4 Si at 2.36 to 2.43 Å", "spin_on_each_atom": {"HSE06": 0.044, "DD-PBE0": 0.043, "r²SCAN": 0.047, "PBEsol": 0.04, "PBEsol on the mesh": 0.042}, "spin_in_its_sphere_in_HSE06": {"s": 0.008, "p": 0.015}, "isotropic_a_MHz": {"HSE06": -70.5, "DD-PBE0": -68.2, "r²SCAN": -74.3, "PBEsol": -64.1, "PBEsol on the mesh": -75.3}, "axial_b_MHz": {"HSE06": -4.76, "DD-PBE0": -4.56, "r²SCAN": -4.91, "PBEsol": -4.18, "PBEsol on the mesh": -4.18}, "principal_values_in_HSE06_MHz": [-80.1, -66.0, -65.6], "axis_of_b_in_HSE06": "0.58 -0.57 0.58"}, {"nucleus": "²⁹Si", "count": 1, "place_Å": "-3.18 1.92 1.05", "from_the_nearest_atom_with_the_most_spin_Å": 3.34, "neighbours": "4 Si at 2.37 to 2.44 Å", "spin_on_each_atom": {"HSE06": 0.04, "DD-PBE0": 0.04, "r²SCAN": 0.036, "PBEsol": 0.037, "PBEsol on the mesh": 0.043}, "spin_in_its_sphere_in_HSE06": {"s": 0.006, "p": -0.003, "d": 0.006}, "isotropic_a_MHz": {"HSE06": -61.6, "DD-PBE0": -58.7, "r²SCAN": -62.3, "PBEsol": -52.2, "PBEsol on the mesh": -55.8}, "axial_b_MHz": {"HSE06": 2.63, "DD-PBE0": 2.03, "r²SCAN": 3.11, "PBEsol": 1.17, "PBEsol on the mesh": 1.26}, "principal_values_in_HSE06_MHz": [-65.8, -62.7, -56.3], "axis_of_b_in_HSE06": "0.65 -0.64 0.41"}, {"nucleus": "²⁹Si", "count": 1, "place_Å": "0.62 -1.90 -0.51", "from_the_nearest_atom_with_the_most_spin_Å": 3.15, "neighbours": "1 C at 1.89 Å and 3 Si at 2.32 to 2.43 Å", "spin_on_each_atom": {"HSE06": 0.016, "DD-PBE0": 0.016, "r²SCAN": 0.017, "PBEsol": 0.016, "PBEsol on the mesh": 0.016}, "spin_in_its_sphere_in_HSE06": {"s": 0.006, "p": 0.005, "d": 0.001}, "isotropic_a_MHz": {"HSE06": -53.0, "DD-PBE0": -53.8, "r²SCAN": -55.5, "PBEsol": -54.0, "PBEsol on the mesh": -49.2}, "axial_b_MHz": {"HSE06": -1.62, "DD-PBE0": -1.48, "r²SCAN": -1.51, "PBEsol": -1.23, "PBEsol on the mesh": -1.48}, "principal_values_in_HSE06_MHz": [-56.2, -51.8, -51.0], "axis_of_b_in_HSE06": "-0.37 0.59 0.72"}, {"nucleus": "²⁹Si", "count": 1, "place_Å": "-1.89 0.63 -0.57", "from_the_nearest_atom_with_the_most_spin_Å": 2.77, "neighbours": "1 C at 1.91 Å and 3 Si at 2.32 to 2.44 Å", "spin_on_each_atom": {"HSE06": 0.022, "DD-PBE0": 0.022, "r²SCAN": 0.018, "PBEsol": 0.022, "PBEsol on the mesh": 0.025}, "spin_in_its_sphere_in_HSE06": {"s": 0.004, "p": -0.002, "d": 0.005}, "isotropic_a_MHz": {"HSE06": -41.2, "DD-PBE0": -41.4, "r²SCAN": -39.6, "PBEsol": -41.5, "PBEsol on the mesh": -34.0}, "axial_b_MHz": {"HSE06": -0.98, "DD-PBE0": -0.82, "r²SCAN": -1.38, "PBEsol": -0.66, "PBEsol on the mesh": -0.68}, "principal_values_in_HSE06_MHz": [-43.2, -40.8, -39.7], "axis_of_b_in_HSE06": "0.64 -0.64 -0.43"}, {"nucleus": "²⁹Si", "count": 1, "place_Å": "-0.62 -3.40 3.87", "from_the_nearest_atom_with_the_most_spin_Å": 3.69, "neighbours": "4 Si at 2.33 to 2.36 Å", "spin_on_each_atom": {"HSE06": 0.03, "DD-PBE0": 0.029, "r²SCAN": 0.029, "PBEsol": 0.028, "PBEsol on the mesh": 0.029}, "spin_in_its_sphere_in_HSE06": {"s": 0.003, "p": 0.008, "d": 0.001}, "isotropic_a_MHz": {"HSE06": -26.8, "DD-PBE0": -23.1, "r²SCAN": -26.1, "PBEsol": -18.1, "PBEsol on the mesh": -22.9}, "axial_b_MHz": {"HSE06": -3.13, "DD-PBE0": -3.02, "r²SCAN": -3.15, "PBEsol": -2.78, "PBEsol on the mesh": -2.81}, "principal_values_in_HSE06_MHz": [-33.0, -24.1, -23.2], "axis_of_b_in_HSE06": "0.69 -0.39 0.61"}], "agreement_between_methods": {"about": "Each is against HSE06. The overlap is 1 − Σ|s − s′|/Σ(|s| + |s′|) over all atoms, and is 1 where their spins are the same. The counts and the mean are over the shells above that have a principal value of 5 MHz or more in HSE06, and the mean is of the changes' sizes, in the principal value whose axis lies nearest to that of HSE06's largest.", "DD-PBE0": {"overlap_of_the_atoms'_spins": 0.95, "shells_with_the_same_sign_of_a": "7 of 7", "same_strongest_shell": true, "mean_change_in_the_largest_principal_value_percent": 7}, "r²SCAN": {"overlap_of_the_atoms'_spins": 0.96, "shells_with_the_same_sign_of_a": "7 of 7", "same_strongest_shell": true, "mean_change_in_the_largest_principal_value_percent": 10}, "PBEsol": {"overlap_of_the_atoms'_spins": 0.85, "shells_with_the_same_sign_of_a": "7 of 7", "same_strongest_shell": true, "mean_change_in_the_largest_principal_value_percent": 19}}, "host_crystal": {"space_group": "Fd-3m", "primitive_cell_Å": ["0.0000 2.7221 -2.7221", "-2.7221 -2.7221 0.0000", "0.0000 2.7221 2.7221"], "supercell_matrix": [[-3, -6, -3], [-3, 0, 3], [-3, 0, -3]], "nearest_image_Å": 16.3}, "run_times": ["a rough start in PBEsol or PBEsol+U, an HSE06 relaxation, and the couplings in HSE06 and then in the three other methods, and in PBEsol on a mesh, in VASP (218 atoms): 8,224 s on 32 vCPUs (AMD EPYC)."]}